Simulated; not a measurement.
{"formula": "AgCuAl2Se4", "space_group": "I-42m", "property": "self-trapping of a carrier as a small polaron", "of": {"carrier": "electron"}, "method": {"name": "r²SCAN supercell at one k-point, searched from several distortions in PBEsol, with the carrier's self-interaction avoided by taking its energy from an orbital of the distorted, neutral cell and its forces from a run with a twentieth of it", "program": "VASP 6.6.1, with our DFT code for the permittivities", "known_error": "In 34 cases in oxides and halides, of which only three were free holes, it agreed with measurement on whether a carrier traps itself."}, "notes": ["A starting distortion around a single atom was calculated for Al, and for no other element.", "The remaining notes are on the crystal's structure and ground state.", "r²SCAN puts Cu's and Ag's filled d levels too high, so such a compound's gap is typically 0.6 to 1.1 eV too narrow, and can close."], "structure": {"cell": {"a": 5.595, "c": 11.775}, "sites": [["Ag", "2a", 0, 0, 0], ["Cu", "2b", 0, 0, 0.5], ["Al", "4d", 0, 0.5, 0.25], ["Se", "8i", 0.2346, 0.2346, 0.368]], "relaxed_in": "r²SCAN", "starting_structure": "a calculated one from the Alexandria database"}, "values": {"trapping_energy_eV": 0.0}, "ground_state": {"method": "r²SCAN", "program": "our DFT code", "energy_above_hull_meV_per_atom": 34, "magnetic_order": "none"}, "notes_on_the_results": {"notes": ["The supercell has 48 atoms, and its images lie 10.6 Å apart. In that cell, at one mean-value k-point, away from Γ, VASP relaxed two starting distortions with PBEsol, in which none bound the electron, and then the likeliest of them with r²SCAN. In r²SCAN, at that k-point, the undistorted cell's lowest empty orbital is 53% on Se, 32% on Al and 10% on Cu, counting only what lies within spheres about the atoms, which would miss much of it if it is s-like.", "No self-trapped electron was found. From the likeliest starting structure it spread too far to count as localised in both functionals, even when the forces that it exerts on the atoms were artificially increased. So the trapping energy is given as 0. A large polaron, wider than the cell, isn't ruled out."]}, "run_times": {"this_property": ["Our DFT code, r²SCAN single point (8 atoms, 75 k-points): 11 s on 4 vCPUs (Intel Xeon Platinum 8488C).", "Our DFT code, r²SCAN DFPT Γ-point phonons, permittivity and Born charges with their ground state (8 atoms, 147 k-points, 8×8×8 k-mesh for the density and further k-points of its own for the field's response): 3.2 min on 4 vCPUs (Intel Xeon 6975P-C).", "pydefect, finite-size charge corrections: 3 s on 4 vCPUs (Intel Xeon)."]}}